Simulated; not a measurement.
{"formula": "YScO2(O2)", "space_group": "Cm", "property": "electronic permittivity and Born charges", "method": {"name": "HSE06 perturbation theory, with the ions held, on the structure from r²SCAN", "program": "dft", "known_error": "In our tests of HSE06 on 19 crystals without moments, the electronic permittivity was typically 2% from the measured one, and at worst 35% too low."}, "notes": ["The indices and the reflectance, at normal incidence, hold well below the gap and above the vibrations, and the polarisability is by Clausius and Mossotti's relation. A single permittivity is a mean over directions, and the single index and the reflectance follow from the mean electronic permittivity. The principal indices are listed lowest first, and the birefringence is their spread.", "Tensors have x along a and y in the plane of a and b, and a Born tensor is that of the atom at its site's listed position, with a row for each direction of the field. An element's sites are numbered in the structure's order.", "The structure's stability wasn't tested in HSE06.", "The remaining notes are on the crystal's structure and ground state.", "The gap in r²SCAN is typically 20 to 30% too narrow, by our tests."], "structure": {"cell": {"a": 6.687, "b": 3.558, "c": 5.945, "beta": 96.06}, "sites": [["Y", "2a", 0, 0, 0], ["Sc", "2a", 0.3608, 0, 0.4551], ["O", "2a", 0.038, 0, 0.3874], ["O", "2a", 0.3278, 0, 0.0969], ["O", "2a", 0.5855, 0, 0.7637], ["O", "2a", 0.7762, 0, 0.6639]], "relaxed_in": "r²SCAN", "starting_structure": "a calculated one from the Alexandria database"}, "values": {"electronic_permittivity": 3.88, "refractive_index": 1.97, "principal_refractive_indices": [1.913, 1.922, 2.067], "birefringence": 0.155, "reflectance_below_the_gap": 0.106, "electronic_polarisability_Å3_per_formula_unit": 8.22, "electronic_permittivity_tensor": [[4.18, 0, -0.21], [0, 3.66, 0], [-0.21, 0, 3.79]], "born_charges_e": [{"site": "Y", "mean": 3.68, "tensor": [[3.65, 0, -0.08], [0, 3.57, 0], [0.04, 0, 3.83]]}, {"site": "Sc", "mean": 3.65, "tensor": [[3.79, 0, 0.07], [0, 3.65, 0], [0.07, 0, 3.5]]}, {"site": "O1", "mean": -2.35, "tensor": [[-2.7, 0, 0.1], [0, -2.28, 0], [0.11, 0, -2.07]]}, {"site": "O2", "mean": -2.37, "tensor": [[-2.54, 0, 0.13], [0, -2.26, 0], [0.08, 0, -2.32]]}, {"site": "O3", "mean": -1.42, "tensor": [[-1.34, 0, 0.01], [0, -1.29, 0], [0.02, 0, -1.65]]}, {"site": "O4", "mean": -1.18, "tensor": [[-0.86, 0, -0.24], [0, -1.39, 0], [-0.32, 0, -1.3]]}]}, "ground_state": {"method": "r²SCAN", "program": "dft", "energy_above_hull_meV_per_atom": 76, "magnetic_order": "none"}, "run_times": {"this_property": ["HSE06 single point (6 atoms, 36 k-points): 7 s on 16 vCPUs (AMD EPYC).", "HSE06 DFPT permittivity and Born charges with their ground state (6 atoms, 36 k-points, 96-point k-mesh for the field's response in a reduced basis, 896-point k-mesh for the sum of the electric susceptibility, 4×4×4 k-mesh for the exact exchange in that response): 13 min on 32 vCPUs (AMD EPYC).", "Together these used 7.0 vCPU-hours."]}}